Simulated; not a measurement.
{"formula": "C16H16S2", "space_group": "P2_1/c", "property": "band gap", "method": {"name": "HSE06, without phonons or spin–orbit coupling, but for the values that name the coupling", "program": "dft", "known_error": ""}, "notes": ["HSE06's band edges were sought on its k-mesh, at points where the ground state's bands lie at or near their edges, and where its own levels pointed to a narrower gap. So a place that symmetry doesn't fix is usually taken from those bands, and is only rough.", "Coordinates of k are in the reciprocal axes of the conventional cell."], "values": {"band_gap_eV": 3.31, "gap_type": "indirect", "valence_top_at": "zone-boundary point k = (0.5, 0, 0)", "conduction_bottom_at": "near k = (0.37, 0, −0.42)", "least_direct_gap_eV": 3.35, "least_direct_gap_at": "zone-boundary point k = (0.5, 0, 0)", "band_gap_with_spin_orbit_eV": 3.31}, "structure": {"cell": {"a": 4.993, "b": 8.509, "c": 15.73, "beta": 88.92}, "sites": [["C", "4e", 0.029, 0.1081, 0.3183], ["C", "4e", 0.0345, 0.5584, 0.027], ["C", "4e", 0.0459, 0.5896, 0.2655], ["C", "4e", 0.1125, 0.5329, 0.1159], ["C", "4e", 0.2644, 0.0046, 0.7849], ["C", "4e", 0.2788, 0.6505, 0.5559], ["C", "4e", 0.3326, 0.0608, 0.6358], ["C", "4e", 0.4067, 0.0803, 0.72], ["H", "4e", 0.0645, 0.1501, 0.1843], ["H", "4e", 0.1988, 0.1816, 0.3334], ["H", "4e", 0.2194, 0.6495, 0.6229], ["H", "4e", 0.2886, 0.5297, 0.5328], ["H", "4e", 0.3234, 0.0177, 0.8505], ["H", "4e", 0.4502, 0.1161, 0.5853], ["H", "4e", 0.4741, 0.7064, 0.547], ["H", "4e", 0.4216, 0.6532, 0.7659], ["S", "4e", 0.0289, 0.7439, 0.4914]], "relaxed_in": "r²SCAN+rVV10", "starting_structure": "a measured one from the Crystallography Open Database"}, "ground_state": {"method": "r²SCAN+rVV10", "program": "dft", "energy_above_hull_meV_per_atom": 150, "band_gap_eV": 2.53, "magnetic_order": "none"}, "notes_on_the_results": {"notes": ["At their nearest, the two edges' k-points lie 0.23 Å⁻¹ apart.", "Spin–orbit coupling doesn't change the gap in r²SCAN on this structure, and so is taken not to change HSE06's.", "The remaining notes are on the crystal's structure and ground state.", "Its volume ends 6% smaller than in the measured structure from which it began. The calculation leaves out thermal and zero-point expansion."]}, "run_times": {"this_property": ["HSE06 single point with band energies (68 atoms, 20 k-points, bands at 7 k-points): 27 s on 32 vCPUs (Intel Xeon).", "r²SCAN single point, 2 runs (68 atoms): 8 s (16 k-points) and 12 s (64 k-points) on 16 vCPUs (AMD EPYC).", "r²SCAN single point with band energies, 3 runs (68 atoms, 16 k-points): from 11 s (bands at 20 k-points) to 21 s (bands at 55 k-points) on 16 vCPUs, summing to 50 s.", "r²SCAN+SOC single point with band energies (68 atoms, 16 k-points, with a search for the band edges over many further k-points): 23 s on 16 vCPUs (AMD EPYC).", "Together these used 39 vCPU-minutes.", "Of these, the runs added for a study of the band edges with spin–orbit coupling (methods run: r²SCAN, r²SCAN+SOC) used 25 vCPU-minutes.", "A calculation may also rest on runs that weren't added for it."]}}